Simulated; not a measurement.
{"formula": "KHfSe2F", "space_group": "P2_1/m", "property": "refractive index and optical absorption", "method": {"name": "r²SCAN+rVV10 by independent particles, moved to HSE06's gap, without excitons, local fields, phonons or spin–orbit coupling", "program": "dft", "known_error": "In our tests on 54 crystals with direct gaps over 1.2 eV, it missed the refractive index measured below the gap by 3% on average, while Abbe numbers were about a quarter too high, and absorption near the edge was often only half the measured."}, "notes": ["The onsets share the error of HSE06's gap. In our tests on 150 semiconductors to which it gave 1 to 4 eV, HSE06 missed the measured gap by 0.3 eV on average, and was up to about 1 eV too narrow in ionic ones.", "The remaining notes are on the crystal's structure and ground state.", "The gap in r²SCAN+rVV10 is typically 20 to 30% too narrow, by our tests."], "caution": "Some of these results are doubtful; see the notes after them.", "values": {"refractive_index_at_long_wavelengths": 2.32, "electronic_permittivity": 5.39, "refractive_index_at_589_nm": 2.61, "refractive_index_at_589_nm_by_polarisation": {"nearly perpendicular to the bc plane": 2.12, "at 4° from c": 2.47, "along b": 3.13}, "birefringence_at_long_wavelengths": 0.572, "birefringence_at_589_nm": 1.007, "abbe_number": null, "onset_of_direct_absorption_at_1_per_μm_eV": 2.46, "onset_above_band_gap_eV": 0.38, "onset_of_direct_absorption_at_10_per_μm_eV": 2.53, "direct_absorption_at_589_nm_per_μm": 0, "efficiency_of_an_ideal_solar_cell_0.5_μm_thick_by_direct_absorption_percent": 11.3}, "structure": {"cell": {"a": 7.531, "b": 3.839, "c": 8.899, "beta": 107.91}, "sites": [["K", "2e", 0.1899, 0.25, 0.3023], ["Hf", "2e", 0.3234, 0.25, 0.8206], ["Se", "2e", 0.655, 0.25, 0.3732], ["Se", "2e", 0.6987, 0.25, 0.9681], ["F", "2e", 0.0479, 0.25, 0.752]], "relaxed_in": "r²SCAN+rVV10", "starting_structure": "a guess, made by putting other elements into another crystal's structure, and relaxing or resizing it with learned potentials"}, "ground_state": {"method": "r²SCAN+rVV10", "program": "dft", "energy_above_hull_meV_per_atom": 0, "magnetic_order": "none"}, "notes_on_the_results": {"notes": ["Every transition is moved up by 0.44 eV, which makes the least direct gap 2.09 eV, as in HSE06. That is also its band gap.", "The transition across r²SCAN+rVV10's least direct gap, at Γ, is forbidden or nearly so: its Kane energy 2|p|²/m is under 0.01 eV. The first transition at that point whose mean Kane energy is 1 eV or more lies 0.39 eV higher.", "Direct absorption that is under 1 per μm, but can still matter in a thick piece, begins at the least direct gap of 2.09 eV.", "Some polarisation reaches 1 per μm at 2.45 eV, and at 3.68 eV all of them do, a spread of 1.23 eV. The first polarisation lies along b and the last perpendicular to the bc plane, 90° apart.", "Up to 9 eV, the mean ε₂, smoothed by 0.1 eV, has 5 peaks, of which the lowest in energy and the most prominent are 4.6 at 2.9 eV, 5.3 at 4.0 eV, 5.3 at 4.7 eV and 6.1 at 5.9 eV.", "The mean index rises by 0.6771 from 656 to 486 nm, for an Abbe number of 2.4, which doesn't count, since the crystal absorbs at or near those wavelengths.", "Sunlight (AM1.5G) offers 12.8 mA/cm² above the band gap of 2.09 eV, of which a film 500 nm thick on a mirror, with no reflection at its front, absorbs 6.9. With only the radiative loss of a perfect absorber with that gap, a film's efficiency would be 11.3%.", "Spin–orbit coupling, which is left out, narrows the least direct gap by 0.08 eV, and may move the onsets by as much."]}, "run_times": {"this_property": ["HSE06 single point with band energies (10 atoms, 48 k-points, bands at 3 k-points): 22 s on 16 vCPUs (AMD EPYC).", "r²SCAN+rVV10 single point with independent-particle optics (10 atoms, 72 k-points, 36-point k-mesh for the optics, 130 bands, k·p interpolation between the k-points): 48 s on 4 vCPUs (AMD EPYC).", "r²SCAN+rVV10 single point with independent-particle optics (10 atoms, 72 k-points, 1 k-point for the optics, 28 empty bands): 20 s on 4 vCPUs (AMD EPYC).", "Together these used 10 vCPU-minutes."]}}